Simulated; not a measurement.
{"formula": "Mg4Au5Ge", "space_group": "P4/mmm", "property": "orbital make-up of the electronic states", "method": {"name": "r²SCAN, with Löwdin's projections of the states", "program": "our DFT code", "known_error": "In our tests on 61 crystals, our DFT code and VASP agreed within 0.05 eV on a centre and 1 point on a share nine times in ten, but another choice of orbitals often changes a share by 10 to 60% of itself, and typically moves a centre by 0.1 eV, or by 0.3 for an early metal's d and 0.7 for a metal's p."}, "notes": ["Our DFT code projects the states on free atoms' orbitals, made orthogonal by Löwdin's method, and our own script averages over energy, so counts and shares are approximate.", "A shell's centre is the mean energy of the middle 80% of its filled states, over all its element's atoms, and its marks are the means around their 10% and 90% points. Its count includes its share of the bonds, so a formally empty shell has one too.", "Energies are from the Fermi level, and states are counted down to −12 eV, or −17 for Ge 4s and Ge 4p. A shell may have gaps between its marks, so its centre is a mean and needn't be a level. Weight in a distant band can pull a mark far out, and the centre too.", "Densities of states are of both spins, and are converged to about 5%, except beside narrow peaks and in dips. Those at the Fermi level are averaged over about 0.1 eV, so beside a steep edge they take in its tail.", "These states are calculated without spin–orbit coupling, which would split Au 5d."], "caution": "Some of these results are doubtful; see the notes after them.", "structure": {"cell": {"a": 3.34, "c": 15.803}, "sites": [["Mg", "2g", 0, 0, 0.1002], ["Mg", "2g", 0, 0, 0.3013], ["Au", "1c", 0.5, 0.5, 0], ["Au", "2h", 0.5, 0.5, 0.201], ["Au", "2h", 0.5, 0.5, 0.3977], ["Ge", "1b", 0, 0, 0.5]], "relaxed_in": "r²SCAN", "starting_structure": "a calculated one from the Alexandria database"}, "values": {"filled_shells": {"Au 5d": {"electrons_per_atom": 9.8, "centre_eV": -5.07, "lower_mark_eV": -6.2, "upper_mark_eV": -3.8}, "Ge 4s": {"electrons_per_atom": 1.8, "centre_eV": -7.94, "lower_mark_eV": -11.2, "upper_mark_eV": -1.9}, "Ge 4p": {"electrons_per_atom": 2.9, "centre_eV": -3.99, "lower_mark_eV": -7.8, "upper_mark_eV": -0.6}}, "states_at_the_fermi_level_per_eV_per_atom": 0.26, "mean_states_per_eV_per_atom_in_ranges_from_the_fermi_level": {"−1.5 to 0 eV": 0.28, "−0.3 to 0 eV": 0.25, "0 to 0.3 eV": 0.28, "0 to 1.5 eV": 0.28}, "shares_at_the_fermi_level_percent": {"Ge 4p": 19, "Au 5d": 10, "Ge 4s": 1, "the rest": 69}, "states_at_the_fermi_level_per_eV_per_atom_of_its_element": {"Au 5d": 0.054, "Ge 4s": 0.031, "Ge 4p": 0.49}}, "ground_state": {"method": "r²SCAN", "program": "our DFT code", "energy_above_hull_meV_per_atom": 70, "magnetic_order": "none"}, "notes_on_the_results": {"notes": ["Within 1.5 eV of the Fermi level the density of states, per eV and atom and averaged over about 0.1 eV, is highest (0.32) at +0.35 eV. Within 1.5 eV of the Fermi level it is lowest (0.25) at −0.25 eV.", "The rest of the states lies in shells that aren't named, such as most elements' outer s, or in no orbital, as between the atoms. At the Fermi level it is so large that the named shells are a poor description. Most metals' empty p shells aren't projected on, so their neighbours' counts and shares take in part of that weight."]}, "run_times": {"this_property": ["Our DFT code, r²SCAN single point with density of states (10 atoms, 363 k-points, 2,000-point k-mesh for the density of states): 15 s on 16 vCPUs (AMD EPYC)."]}}